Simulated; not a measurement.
{"material": "amorphous SiO₂/largely crystalline HfO₂ with an oxide layer of 50% Cs and 50% Tl", "family": "dipole layers between amorphous silica and largely crystalline hafnia", "design": {"dopant": "Tl", "codopant": "Cs", "share": 50}, "added_cations_1e14_per_cm2": {"Cs": 3.63, "Tl": 3.63}, "method": "Learned potentials made this structure. NEP89 quenched the two films, and PET-MAD relaxed them, and then, with every mass set to 25 u, melted the middle of the stack at 5000 K, held it at 3200 K for 4.5 ps, cooled it to 1400 K in 9 ps and then to 100 K, and relaxed it. r²SCAN at 500 eV (PAW, Γ point, dipole correction) then relaxed it for up to 12 steps, towards 0.12 eV/Å. Atoms tagged 0 stayed where the potentials put them, and those tagged 2 moved as one body. The undoped stacks' and crystalline oxides' values were calculated beforehand in the DFT code, with the same PAW files. A threshold shift is the vacuum step of a blank, which is the same stack with a layer of HfO₂, less this stack's.", "check_against_measurements": "This method missed its check: for six elements, differences between mean shifts were 0.32 V off, where 0.25 was allowed and predicting no change gives 0.44. That supports a large change's direction, and not its size. The other quantities are unchecked. No measured shift was compared for Cs. No measured shift was compared for Tl.", "limits": "There is no silicon channel, gate metal or fixed charge, and the layer was put at the interface by hand. The potentials have no explicit long-range electrostatics. PET-MAD's energies favour large dipoles more than r²SCAN's do, so it probably exaggerates differences between layers. The slab's free faces can set its gap. The melt's height is fixed by an assumed volume for each oxide, which the added thickness mostly repeats.", "note": "This is one small glass. Its step scatters from glass to glass by 0.6 to 1.2 V, depending on the layer, so only the mean of many is a prediction. A state's shares are as the DFT code divides it among the atoms, and another division would give other shares.", "zero_of_the_shifts": "The blank only adds HfO₂ to HfO₂, which should shift nothing, yet its vacuum step lies 0.26 ± 0.05 V from that of the stack with no layer, for an unknown cause. So the zero of these shifts is unsure by about that much, and those from the blank were mostly more negative than the measured ones.", "threshold_shift_of_all_cells_V": {"mean": -1.722, "standard_error": 0.103, "cells": 122, "mean_from_the_stack_with_no_layer": -1.457}, "r2SCAN": {"vacuum_step_hafnia_less_silica_eV": -0.127, "slab_gap_eV": 3.606, "highest_filled_state_shares": {"Si": 0.04, "O": 0.68, "Hf": 0.0, "Tl": 0.27, "Cs": 0.01}, "lowest_empty_state_shares": {"Si": 0.22, "O": 0.58, "Hf": 0.02, "Tl": 0.15, "Cs": 0.04}, "threshold_shift_V": -1.121, "largest_force_left_eV_per_angstrom": 0.112, "dopants": {"Cs": {"effective_coordination_number": 6.32, "oxygen_bond_angstrom": 3.161, "share_of_its_oxygens_on_Si": 0.84, "share_of_its_oxygens_on_Hf": 0.24}, "Tl": {"effective_coordination_number": 3.04, "oxygen_bond_angstrom": 2.593, "share_of_its_oxygens_on_Si": 0.42, "share_of_its_oxygens_on_Hf": 0.58}}, "Si_O_Si_bridges": 44, "oxygens_on_one_Si": 8, "O_O_bonds": 0}, "structure_from_the_learned_potentials": {"cell_angstrom": [10.5, 10.5, 30.0], "elements": "Si O O O O O O Si O Si O O Si O Si Si O O O O O O O Si O Si Si Si O Si O O Si O Si O O O Si Si O O O O O O Si Si O O O O O O Si Si O O O O O Si Si O O O O Si O Si O Si Hf O O Hf O O Hf Hf Hf O O Hf O O Hf O O O O O O Hf Hf O O Hf O O O O O O O O Hf O O Hf O O Hf Hf O O Hf O O O O O O Hf O Hf O O O Hf O O O Hf Hf Hf Hf O O O O O Hf Hf O Tl Tl Cs Cs Tl Cs Cs O O Tl O", "tags": "111010101010111010011001010101100011111010010110000111001101001101000001211112221112221121212212111211121112221221221211222121111212212121212222111111111111", "positions_angstrom": [[5.527, 1.537, 13.234], [4.131, 9.026, 10.088], [0.088, 4.024, 11.86], [4.388, 4.452, 6.215], [2.62, 7.539, 11.667], [7.135, 4.186, 6.148], [2.292, 10.324, 11.378], [8.097, 5.47, 6.523], [6.905, 2.027, 12.344], [2.338, 1.19, 5.959], [6.329, 1.468, 9.938], [5.652, 2.505, 7.592], [5.28, 7.918, 9.757], [7.647, 6.212, 10.276], [9.465, 5.481, 16.132], [0.326, 8.301, 8.584], [6.348, 4.97, 13.676], [5.387, 7.601, 8.192], [7.51, 8.94, 7.126], [8.717, 8.064, 11.936], [3.952, 5.452, 12.764], [2.685, 3.723, 7.927], [7.8, 0.941, 7.716], [1.391, 3.655, 11.093], [9.202, 10.196, 5.57], [6.574, 2.753, 10.926], [0.176, 9.542, 5.902], [3.384, 6.094, 11.365], [9.549, 5.746, 5.822], [3.14, 1.25, 11.269], [2.272, 2.473, 11.898], [5.148, 8.707, 5.931], [6.307, 1.23, 8.364], [0.181, 9.492, 7.516], [2.642, 8.88, 10.709], [5.831, 0.462, 14.314], [9.386, 8.194, 9.39], [4.695, 6.567, 10.5], [7.41, 4.995, 9.258], [5.132, 10.328, 6.187], [10.322, 4.449, 15.316], [1.743, 5.409, 5.987], [5.978, 4.854, 8.429], [2.388, 4.967, 10.759], [0.517, 6.892, 7.794], [3.359, 1.653, 9.689], [5.117, 4.304, 12.878], [0.481, 6.482, 6.22], [0.49, 7.967, 5.434], [2.345, 2.781, 5.502], [3.814, 0.568, 5.642], [6.721, 8.52, 10.237], [1.53, 8.634, 9.573], [7.683, 3.613, 10.103], [2.765, 4.144, 6.357], [6.256, 7.944, 6.862], [5.415, 3.837, 11.318], [7.918, 5.648, 15.577], [8.501, 5.274, 8.099], [4.522, 0.987, 12.032], [6.557, 0.323, 5.524], [7.849, 10.387, 6.455], [6.8, 4.497, 15.234], [10.163, 6.969, 16.142], [1.267, 0.123, 5.33], [1.068, 2.836, 9.657], [5.297, 0.058, 7.813], [2.272, 2.344, 8.672], [1.971, 1.234, 7.543], [5.749, 4.013, 7.038], [7.004, 6.656, 6.243], [8.204, 7.752, 10.492], [9.973, 2.249, 24.235], [3.248, 9.428, 19.739], [4.859, 3.744, 20.345], [0.753, 5.688, 20.55], [8.705, 8.643, 18.236], [3.576, 3.998, 24.662], [2.133, 7.497, 23.14], [4.724, 5.746, 24.228], [3.131, 7.438, 19.007], [9.951, 4.173, 20.431], [1.167, 2.207, 19.209], [9.972, 5.748, 24.244], [5.973, 5.747, 22.643], [6.015, 0.496, 24.609], [10.385, 1.93, 20.574], [1.448, 6.163, 18.721], [8.824, 7.5, 24.67], [4.629, 7.538, 20.609], [8.827, 0.505, 24.67], [9.355, 5.249, 17.795], [8.825, 3.997, 24.665], [4.722, 9.244, 24.234], [5.105, 4.161, 18.074], [0.723, 9.242, 22.658], [3.704, 7.995, 17.26], [6.403, 2.194, 20.464], [7.255, 4.084, 21.033], [0.766, 4.0, 24.608], [7.262, 7.455, 21.041], [2.111, 4.078, 21.011], [3.607, 2.891, 18.124], [3.251, 9.245, 22.846], [8.561, 2.165, 19.74], [1.157, 8.798, 18.503], [10.259, 7.436, 18.095], [8.503, 2.25, 22.846], [0.767, 0.499, 24.608], [7.389, 7.499, 23.137], [4.651, 1.115, 20.314], [3.575, 7.497, 24.661], [9.974, 9.248, 24.245], [5.713, 5.844, 20.542], [8.502, 9.251, 22.859], [3.247, 5.747, 22.845], [8.223, 9.003, 20.096], [0.73, 2.248, 22.653], [1.899, 0.691, 21.08], [7.118, 0.303, 21.062], [0.721, 5.752, 22.656], [3.254, 2.246, 22.852], [6.016, 4.004, 24.609], [3.058, 2.504, 19.991], [3.576, 0.495, 24.665], [5.098, 9.561, 20.629], [9.899, 10.349, 20.407], [4.247, 5.75, 18.927], [6.793, 5.503, 18.895], [7.39, 0.5, 23.142], [1.926, 7.472, 21.029], [8.501, 5.75, 22.855], [6.015, 7.493, 24.604], [8.328, 4.154, 19.205], [7.386, 4.0, 23.136], [1.218, 9.365, 20.465], [4.722, 2.247, 24.241], [9.911, 7.317, 20.174], [5.976, 2.253, 22.658], [6.637, 2.917, 18.512], [0.766, 7.499, 24.618], [5.976, 9.243, 22.651], [2.138, 3.996, 23.136], [2.139, 0.496, 23.138], [4.755, 2.94, 13.678], [6.279, 7.879, 17.113], [6.894, 0.984, 16.509], [9.535, 0.683, 10.432], [6.196, 8.176, 13.464], [2.882, 10.238, 17.043], [9.764, 2.157, 14.045], [2.503, 5.382, 15.754], [7.364, 3.024, 15.327], [6.354, 9.279, 19.197], [10.299, 6.265, 13.033], [5.493, 4.738, 16.189]]}, "structure_after_r2SCAN": {"cell_angstrom": [10.5, 10.5, 30.0], "elements": "Si O O O O O O Si O Si O O Si O Si Si O O O O O O O Si O Si Si Si O Si O O Si O Si O O O Si Si O O O O O O Si Si O O O O O O Si Si O O O O O Si Si O O O O Si O Si O Si Hf O O Hf O O Hf Hf Hf O O Hf O O Hf O O O O O O Hf Hf O O Hf O O O O O O O O Hf O O Hf O O Hf Hf O O Hf O O O O O O Hf O Hf O O O Hf O O O Hf Hf Hf Hf O O O O O Hf Hf O Tl Tl Cs Cs Tl Cs Cs O O Tl O", "tags": "111010101010111010011001010101100011111010010110000111001101001101000001211112221112221121212212111211121112221221221211222121111212212121212222111111111111", "positions_angstrom": [[5.6, 1.629, 13.242], [4.113, 9.026, 10.047], [0.118, 3.915, 11.96], [4.388, 4.452, 6.215], [2.643, 7.557, 11.68], [7.135, 4.186, 6.148], [2.353, 10.336, 11.4], [8.097, 5.47, 6.523], [6.963, 2.07, 12.33], [2.338, 1.19, 5.959], [6.33, 1.51, 9.934], [5.652, 2.505, 7.592], [5.264, 7.917, 9.753], [7.65, 6.244, 10.27], [9.508, 6.389, 16.032], [0.326, 8.301, 8.584], [6.435, 5.204, 13.588], [5.387, 7.601, 8.192], [7.51, 8.94, 7.126], [8.692, 8.203, 11.893], [3.976, 5.486, 12.774], [2.685, 3.723, 7.927], [7.8, 0.941, 7.716], [1.408, 3.626, 11.131], [9.202, 10.196, 5.57], [6.612, 2.792, 10.918], [0.176, 9.542, 5.902], [3.385, 6.1, 11.378], [9.549, 5.746, 5.822], [3.197, 1.267, 11.276], [2.339, 2.483, 11.918], [5.148, 8.707, 5.931], [6.307, 1.23, 8.364], [0.181, 9.492, 7.516], [2.648, 8.889, 10.712], [5.937, 0.631, 14.384], [9.374, 8.193, 9.359], [4.676, 6.563, 10.48], [7.412, 5.017, 9.263], [5.132, 10.328, 6.187], [10.474, 5.42, 15.232], [1.743, 5.409, 5.987], [5.978, 4.854, 8.429], [2.369, 4.974, 10.799], [0.517, 6.892, 7.794], [3.378, 1.659, 9.686], [5.218, 4.419, 12.884], [0.481, 6.482, 6.22], [0.49, 7.967, 5.434], [2.345, 2.781, 5.502], [3.814, 0.568, 5.642], [6.694, 8.535, 10.22], [1.508, 8.64, 9.602], [7.721, 3.64, 10.09], [2.765, 4.144, 6.357], [6.256, 7.944, 6.862], [5.483, 3.903, 11.329], [7.986, 6.343, 15.363], [8.501, 5.274, 8.099], [4.567, 1.044, 12.08], [6.557, 0.323, 5.524], [7.849, 10.387, 6.455], [6.945, 5.074, 15.191], [10.084, 7.923, 16.086], [1.267, 0.123, 5.33], [1.088, 2.826, 9.685], [5.297, 0.058, 7.813], [2.272, 2.344, 8.672], [1.971, 1.234, 7.543], [5.749, 4.013, 7.038], [7.004, 6.656, 6.243], [8.188, 7.801, 10.468], [10.011, 3.316, 24.216], [3.308, 10.492, 19.673], [4.908, 4.806, 20.303], [0.789, 6.713, 20.524], [8.799, 9.716, 18.193], [3.613, 5.065, 24.643], [2.171, 8.563, 23.121], [4.762, 6.813, 24.209], [3.167, 8.467, 18.986], [10.023, 5.168, 20.399], [1.222, 3.236, 19.165], [10.009, 6.815, 24.225], [6.011, 6.814, 22.624], [6.053, 1.563, 24.591], [10.454, 2.994, 20.556], [1.501, 7.169, 18.685], [8.862, 8.566, 24.652], [4.653, 8.581, 20.58], [8.865, 1.572, 24.651], [9.379, 6.117, 17.669], [8.862, 5.064, 24.647], [4.76, 10.311, 24.215], [5.168, 5.171, 18.056], [0.761, 10.308, 22.64], [3.731, 9.037, 17.23], [6.466, 3.241, 20.464], [7.302, 5.144, 21.017], [0.804, 5.067, 24.59], [7.289, 8.538, 21.017], [2.161, 5.112, 20.99], [3.67, 3.915, 18.112], [3.289, 10.312, 22.827], [8.614, 3.186, 19.751], [1.184, 9.784, 18.496], [10.286, 8.419, 18.049], [8.54, 3.316, 22.828], [0.805, 1.565, 24.59], [7.426, 8.565, 23.118], [4.714, 2.159, 20.304], [3.613, 8.563, 24.642], [10.012, 10.315, 24.227], [5.777, 6.9, 20.513], [8.539, 10.317, 22.84], [3.285, 6.814, 22.826], [8.266, 10.062, 20.046], [0.768, 3.314, 22.634], [1.969, 1.775, 21.056], [7.165, 1.335, 21.03], [0.759, 6.818, 22.638], [3.292, 3.312, 22.833], [6.054, 5.07, 24.59], [3.114, 3.542, 19.981], [3.614, 1.561, 24.646], [5.158, 10.603, 20.61], [9.97, 11.369, 20.369], [4.335, 6.819, 18.834], [6.866, 6.544, 18.872], [7.427, 1.566, 23.123], [1.926, 8.539, 20.983], [8.538, 6.816, 22.837], [6.053, 8.56, 24.586], [8.384, 5.165, 19.183], [7.424, 5.067, 23.118], [1.309, 10.456, 20.428], [4.76, 3.314, 24.222], [9.844, 8.142, 20.045], [6.014, 3.32, 22.639], [6.7, 3.952, 18.525], [0.803, 8.566, 24.599], [6.014, 10.31, 22.633], [2.175, 5.063, 23.117], [2.176, 1.562, 23.119], [4.904, 3.061, 13.713], [6.325, 8.794, 17.129], [6.528, 1.838, 16.613], [9.576, 0.655, 11.065], [6.305, 8.363, 13.522], [2.972, 11.25, 17.036], [10.253, 2.693, 14.797], [2.617, 6.456, 15.728], [7.609, 3.664, 15.471], [6.4, 10.302, 19.158], [10.367, 6.295, 12.818], [5.624, 5.419, 16.099]]}, "run_times": ["melt and quench of 2 cells with the learned potential PET-MAD, 64 runs (156 atoms): 1,880 to 4,487 s each on 4 vCPUs (AMD EPYC, Intel Xeon).", "r²SCAN relaxation, 124 runs (156 atoms): 123 to 1,184 s each on 16 vCPUs (AMD EPYC, Intel Xeon).", "HSE06 single point, 4 runs (156 atoms): 455 to 1,571 s each on 16 vCPUs (AMD EPYC, Intel Xeon)."]}